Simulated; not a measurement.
{"formula": "Zn13In", "space_group": "Fm-3c", "property": "orbital make-up of the electronic states", "method": {"name": "r²SCAN, with Löwdin's projections of the states", "program": "our DFT code", "known_error": "In our tests on 61 crystals, our DFT code and VASP agreed within 0.05 eV on a centre and 1 point on a share nine times in ten, but another choice of orbitals often changes a share by 10 to 60% of itself, and typically moves a centre by 0.1 eV, or by 0.3 for an early metal's d and 0.7 for a metal's p."}, "notes": ["Our DFT code projects the states on free atoms' orbitals, made orthogonal by Löwdin's method, and our own script averages over energy, so counts and shares are approximate.", "A shell's centre is the mean energy of the middle 80% of its filled states, over all its element's atoms, and its marks are the means around their 10% and 90% points. Its count includes its share of the bonds, so a formally empty shell has one too.", "In our tests against measurement (in arXiv:1505.05245 and arXiv:2007.11150), r²SCAN put the d states of Zn and Cd 1.6 to 3.2 eV too high.", "Energies are from the Fermi level, and states are counted down to −17 eV. A shell may have gaps between its marks, so its centre is a mean and needn't be a level. Weight in a distant band can pull a mark far out, and the centre too.", "Densities of states are of both spins, and are converged to about 5%, except beside narrow peaks and in dips. Those at the Fermi level are averaged over about 0.1 eV, so beside a steep edge they take in its tail.", "These states are calculated without spin–orbit coupling, which would split In 5p."], "caution": "Some of these results are doubtful; see the notes after them.", "values": {"filled_shells": {"Zn 3d": {"electrons_per_atom": 10.0, "centre_eV": -7.96, "lower_mark_eV": -8.7, "upper_mark_eV": -7.4}, "In 5s": {"electrons_per_atom": 1.9, "centre_eV": -4.39, "lower_mark_eV": -7.7, "upper_mark_eV": -1.6}, "In 5p": {"electrons_per_atom": 2.4, "centre_eV": -3.43, "lower_mark_eV": -7.7, "upper_mark_eV": -0.7}}, "states_at_the_fermi_level_per_eV_per_atom": 0.18, "mean_states_per_eV_per_atom_in_ranges_from_the_fermi_level": {"−1.5 to 0 eV": 0.26, "−0.3 to 0 eV": 0.16, "0 to 0.3 eV": 0.16, "0 to 1.5 eV": 0.25}, "shares_at_the_fermi_level_percent": {"In 5p": 12, "In 5s": 4, "Zn 3d": 2, "the rest": 82}, "states_at_the_fermi_level_per_eV_per_atom_of_its_element": {"Zn 3d": 0.004, "In 5s": 0.1, "In 5p": 0.31}}, "structure": {"cell": {"a": 12.114}, "sites": [["Zn", "8b", 0, 0, 0], ["Zn", "96i", 0, 0.1192, 0.1804], ["In", "8a", 0.25, 0.25, 0.25]], "relaxed_in": "r²SCAN", "starting_structure": "a calculated one from the Alexandria database"}, "ground_state": {"method": "r²SCAN", "program": "our DFT code", "energy_above_hull_meV_per_atom": 6, "magnetic_order": "none"}, "notes_on_the_results": {"notes": ["Within 1.5 eV of the Fermi level the density of states, per eV and atom and averaged over about 0.1 eV, is highest (0.38) at −1.05 eV. Within 1.5 eV of the Fermi level it is lowest (0.12) at +0.25 eV.", "The rest of the states lies in shells that aren't named, such as most elements' outer s, or in no orbital, as between the atoms. At the Fermi level it is so large that the named shells are a poor description. Most metals' empty p shells aren't projected on, so their neighbours' counts and shares take in part of that weight."]}, "run_times": {"this_property": ["Our DFT code, r²SCAN single point with density of states (28 atoms, 5×5×5 k-mesh, 10×10×10 k-mesh for the density of states): 61 s on 16 vCPUs (Intel Xeon)."]}}